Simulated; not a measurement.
{"formula": "NiV2Se6", "space_group": "C2/m", "property": "electric field gradients and quadrupole couplings", "method": {"name": "r²SCAN+rVV10", "program": "our DFT code", "known_error": "In our tests on 74 crystals, 83 quadrupole couplings of various elements lay typically 10% from the measured ones, and within 25% four times in five, though small ones can be far off."}, "notes": ["The gradients are for atoms at rest. Vzz is the tensor's principal value of largest size. A coupling is the size of eQVzz/h, for the isotope's tabulated quadrupole moment Q (Stone, IAEA, INDC(NDS)-0833, 2021). A site's number counts its element's sites in the structure's order.", "The gradient at Ni is less sure than the known error says. In our repeats of gradients over 0.3 × 10²¹ V/m² that passed our other checks, our DFT code's and VASP's sizes differed by over a quarter at 17 of 48 sites of Ni and 12 of 44 of Ir, against 4% of all others."], "caution": "Some of these results are doubtful; see the notes after them.", "values": {"sites": {"Ni": {"Vzz_1e21_V_per_m2": -7.61, "asymmetry": 0.2, "isotope": "61Ni", "quadrupole_coupling_size_MHz": 29.8, "highest_NQR_line_MHz": 15.0}, "V": {"Vzz_1e21_V_per_m2": 2.07, "asymmetry": 0.46, "Vzz_axis": "at 89° to its shortest bond (to Se)", "isotope": "51V", "quadrupole_coupling_size_MHz": 2.6, "highest_NQR_line_MHz": 0.545}, "Se1": {"Vzz_1e21_V_per_m2": -14.7, "asymmetry": 0.08}, "Se2": {"Vzz_1e21_V_per_m2": 7.77, "asymmetry": 0.53}, "Se3": {"Vzz_1e21_V_per_m2": -6.43, "asymmetry": 0.21}}}, "structure": {"cell": {"a": 12.425, "b": 3.223, "c": 10.078, "beta": 117.82}, "sites": [["Ni", "2a", 0, 0, 0], ["V", "4i", 0.3261, 0, 0.713], ["Se", "4i", 0.0043, 0, 0.2312], ["Se", "4i", 0.2087, 0, 0.1236], ["Se", "4i", 0.3352, 0, 0.4587]], "relaxed_in": "r²SCAN+rVV10", "starting_structure": "a calculated one from the Alexandria database"}, "ground_state": {"method": "r²SCAN+rVV10", "program": "our DFT code", "energy_above_hull_meV_per_atom": 76, "magnetic_order": "none"}, "notes_on_the_results": {"notes": ["By Löwdin's projections, V's d orbitals hold 3.86 electrons, and dxy + dx²−y² − (dxz + dyz)/2 − dz² is +0.11, with z along the axis of Vzz. These counts move charge from anions to cations, so they compare only between sites with like neighbours, and to about 0.03 electron. A positive imbalance makes Vzz more positive, but uneven p orbitals, which aren't counted, often outweigh it.", "At Ni, Se1, Se2 and Se3, a coarser mesh of k-points may change the gradient by up to a quarter, or by 0.04 × 10²¹ V/m² where it is small."]}, "run_times": {"this_property": ["Our DFT code, r²SCAN+rVV10 single point with electric field gradients, 2 runs (9 atoms): 23 s (1,152 k-points) and 41 s (2,541 k-points) on 16 vCPUs (AMD EPYC).", "Our DFT code, r²SCAN+rVV10 single point (9 atoms, 525 k-points): 21 s on 16 vCPUs (AMD EPYC).", "Together these used 23 vCPU-minutes."]}}